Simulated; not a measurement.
{"formula": "Fe3AsN", "space_group": "I4/mcm", "property": "band gap", "method": {"name": "HSE06, without phonons or spin–orbit coupling", "program": "dft", "known_error": "In our tests HSE06 left no gap in two magnets that are measured to have one of about 1 eV or more."}, "notes": ["The calculation keeps the crystal's symmetry, so it could miss a gap that needs orbitals or charges to order, or atoms to pair.", "The remaining notes are on the crystal's structure and ground state.", "r²SCAN can give a metal moments that are too large, or that the real one lacks, and can choose the wrong order."], "caution": "The crystal's structure or ground state is in some doubt; see the notes after the results.", "structure": {"cell": {"a": 5.417, "c": 8.115}, "sites": [["Fe", "4a", 0, 0, 0.25], ["Fe", "8h", 0.1771, 0.6771, 0], ["As", "4b", 0, 0.5, 0.25], ["N", "4c", 0, 0, 0]], "relaxed_in": "r²SCAN", "starting_structure": "a calculated one from the Alexandria database"}, "values": {"band_gap_eV": 0.0}, "ground_state": {"method": "r²SCAN", "program": "dft", "energy_above_hull_meV_per_atom": 107, "band_gap_eV": 0.0, "magnetic_order": "antiferromagnetic"}, "notes_on_the_results": {"notes": ["The remaining notes are on the crystal's structure and ground state.", "In its magnetic order, a distortion shifts atoms by up to 0.03 Å, which is averaged out in the structure that is given."]}, "run_times": {"this_property": ["HSE06 single point with band energies, 2 runs (20 atoms, 64 k-points, bands at 4 k-points, spin-polarised): 1.7 to 2.8 min each on 16 vCPUs (AMD EPYC).", "PBEsol+U single point, 2 runs (20 atoms, 18 k-points, spin-polarised): 11 to 14 s each on 4 vCPUs (AMD EPYC).", "PBEsol+U search for the lowest filling of the orbitals (20 atoms, 18 k-points, spin-polarised, light settings): 3.0 min on 4 vCPUs (AMD EPYC).", "Together these used 85 vCPU-minutes."]}}